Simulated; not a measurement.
{"fragment": "N", "formula": "N", "face": "Ti₅Si₃(0001)", "about": "Part of a network of reactions for the thermal atomic layer deposition of Ti5Si3 on itself. The slab was cut from the crystal at rev-vdW-DF2's lattice (a = 7.444, c = 5.105 Å), and is 7.7 Å thick, with its lowest 53% of atoms held and Si and Ti outermost. In rev-vdW-DF2 it had the lowest surface energy of 13 endings of 3 low-index faces that aren't polar, each in its smallest cell, at chemical potentials midway between those of the film's equilibria with its two neighbouring solids. It's a magnet in rev-vdW-DF2, with up to 0.3 μB on an atom, and the learned potentials that proposed its structures take no spin. In rev-vdW-DF2's tests of this slab with Cl, CO and an adatom, a finer k-mesh than the energies' moved an energy of adsorption by up to 0.005 eV (0.2%), and more held layers by 0.08 eV (3.8%), where the percentages are of those energies' mean size. The moments lie in the slab's held underside, and the calculated crystal has none. They vary by a few μB a cell with the method and the k-mesh, at little cost in energy. r²SCAN+rVV10 would make the clean slab a stronger magnet, and 10 meV an atom lower than without spin, but that state isn't used.", "method": "Plane-wave PAW DFT. rev-vdW-DF2 made the structures and vibrations, from starts that learned potentials proposed, and r²SCAN+rVV10, optB88-vdW and RPBE are single points on those structures. optB88-vdW is close kin to rev-vdW-DF2, so their agreement shows little, and RPBE has no dispersion, so it binds large fragments too weakly. A star marks what is adsorbed. Each fragment is alone in its cell on a clean face, where a film that grows is crowded and rough. Energies are electronic, with no zero-point energy unless they say so. The slab is Ti54Si36, with its lowest 48 atoms held, in a cell of 1.44 nm² by 22.5 Å, with a dipole correction. Its k-mesh is 2×2 shifted for structures and 3×3 shifted for energies, which are extrapolated from a Gaussian smearing of 0.2 eV. Each energy had a search for lower electronic states. rev-vdW-DF2's also tested for a magnet, and the other methods have spin only where it found one. Free molecules and solids were relaxed in rev-vdW-DF2 too, in cells and meshes of their own, and each method has one cutoff for them and the slab. Atoms count as bonded within 1.22 times the sum of their covalent radii plus 0.1 Å, and hollows of different stacking aren't told apart. Wavenumbers are with the slab held still, so by the reduced mass the stretch of a bond to one of its atoms is too low, by up to about half where that atom is much the lighter.", "search": "The learned potential PET-MAD relaxed 32 starts, which were made by docking it at random sites. Another learned potential relaxed 48 more starts. DFT relaxed 3 of the proposed structures. Its state came from none of those searches' starts, but from a second search or a saddle's descent.", "known_errors": ["Against 9 binding energies of H, O and small molecules on Ru, Rh and Ir, derived from measurements, the mean absolute error was 0.33 eV (29% of the mean size) in rev-vdW-DF2, 0.49 (43%) in r²SCAN+rVV10, 0.33 (29%) in optB88-vdW and 0.29 (25%) in RPBE. In rev-vdW-DF2, all of them were too strong. RPBE's error is mostly that of NH₃ and two alkanes, which it binds too weakly or not at all. In rev-vdW-DF2, 7 differences between them of over 0.2 eV (0.61 on average) were 25% off, and 100% had the right sign. So rev-vdW-DF2 missed our pass mark (0.2 eV and 25%, with differences under 50% off and 85% right in sign). Trends between faces are barely tested. No measured case had a halogen, a precursor or a large ligand, or was on Mo or a compound.", "A random 75 early fragments were searched again, about three times as hard and from another seed. In rev-vdW-DF2 that found a state over 0.1 eV lower (3% of a mean formation energy) in 6 of them, by at most 0.8 eV. The larger ones among them had had about 50 to 65 starts on PET-MAD, where later ones have 112."], "formation_energy_eV": {"reaction": "NH3(g) → N* + 1.5 H2(g)", "rev-vdW-DF2": -3.5, "r²SCAN+rVV10": -3.49, "optB88-vdW": -3.57, "RPBE": -2.66, "range": "0.91 eV, 28% of their mean size (0.08 eV without RPBE)", "signs": "agree"}, "in_rev-vdW-DF2": {"bonded": "N to 6 Ti", "bonds_to_the_slab_Å": {"N1–Ti(s)": [2.07, 2.07, 2.07, 2.17, 2.17, 2.17]}, "bader_charge_e": -1.76, "work_function_eV": {"clean": 4.54, "with_it": 4.57}, "d_band_centre_of_the_bonded_atoms_when_clean_eV": 1.0, "moment_of_the_cell_μB": {"clean": 2.07, "with_it": 2.33}, "largest_move_of_a_slab_atom_Å": 0.13, "wavenumbers_cm-1": "459 503 503", "poses_and_their_eV_above_it_on_the_structures_mesh": [["N to 6 Ti", 0.0], ["N to 3 Ti", 1.59]], "structure_Å": "N1 0.00 0.00 -1.34; Ti(s) -1.54 -0.89 -2.58; Ti(s) 1.54 -0.89 -2.58; Ti(s) 0.00 1.78 -2.58; Ti(s) 0.00 -1.76 -0.25; Ti(s) -1.52 0.88 -0.24; Ti(s) 1.52 0.88 -0.25"}, "doubts": ["Some of these results are doubtful; see the notes after them."], "notes_on_the_results": {"doubts": ["It has no spin in r²SCAN+rVV10, which would make the slab a stronger magnet. Its energy includes rev-vdW-DF2's change with spin less the clean slab's, of -0.01 eV.", "It had the program's warning on its electronic state: unconfirmed state.", "It has an atom of N sunk below the slab's outer ones, and lies 1.59 eV in rev-vdW-DF2 under its lowest pose without that. Sites under a face weren't sought, so another face's or fragment's may have been missed."]}, "run_times": ["a search for a fragment's poses with the learned potential PET-MAD (91 atoms): 55 s on 16 vCPUs (AMD EPYC).", "relaxations with a learned potential, and not DFT (91 atoms): 4 s on one shared H100.", "rev-vdW-DF2 relaxation of a slab, 4 runs (90 to 91 atoms): 360 to 1,511 s each on 16 vCPUs (AMD EPYC, Intel Xeon).", "rev-vdW-DF2 single point on a slab, with a search for lower electronic states, 5 runs (90 to 91 atoms): 147 to 2,087 s each on 16 vCPUs (AMD EPYC, Intel Xeon).", "r²SCAN+rVV10 single point on a slab, with a search for lower electronic states, 2 runs (90 to 91 atoms): 187 to 214 s each on 16 vCPUs (AMD EPYC).", "optB88-vdW single point on a slab, with a search for lower electronic states, 2 runs (90 to 91 atoms): 1,603 to 4,443 s each on 16 vCPUs (Intel Xeon).", "RPBE single point on a slab, with a search for lower electronic states, 2 runs (90 to 91 atoms): 780 to 799 s each on 16 vCPUs (AMD EPYC).", "rev-vdW-DF2 force constants of an adsorbate by finite differences in the DFT code (91 atoms): 357 s on 16 vCPUs (AMD EPYC)."]}